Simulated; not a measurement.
{"formula": "K2RuCl2F4", "space_group": "C2/m", "property": "band gap", "method": {"name": "HSE06, without phonons or spin–orbit coupling", "program": "dft", "known_error": "In our one test on a magnet of a 4d or 5d metal HSE06's gap was about 2 eV wider than the measured one, and in 44 magnetic insulators of 3d metals it missed by 0.7 eV on average."}, "notes": ["Whether the gap is direct is judged in the zone of the magnetic cell, which is 4 times as large as the crystal's primitive cell and folds its bands.", "The remaining notes are on the crystal's structure and ground state.", "The crystal's structure is within 0.1 Å of space group I4/m.", "r²SCAN can choose the wrong magnetic order, or give one to a crystal that really has none."], "caution": "The crystal's structure or ground state is in some doubt; see the notes after the results.", "values": {"band_gap_eV": 2.27, "gap_type": "direct", "least_direct_gap_eV": 2.27}, "structure": {"cell": {"a": 9.46, "b": 8.723, "c": 6.687, "beta": 134.7}, "sites": [["K", "4g", 0, 0.2495, 0], ["Ru", "2c", 0, 0, 0.5], ["Cl", "4h", 0, 0.2691, 0.5], ["F", "4i", 0.0556, 0, 0.2734], ["F", "4i", 0.2818, 0, 0.8251]], "relaxed_in": "r²SCAN", "starting_structure": "a calculated one from the Alexandria database"}, "ground_state": {"method": "r²SCAN", "program": "dft", "energy_above_hull_meV_per_atom": 0, "band_gap_eV": 0.67, "magnetic_order": "antiferromagnetic", "kind_of_order_is_decided_in_this_method": false}, "notes_on_the_results": {"notes": ["The remaining notes are on the crystal's structure and ground state.", "The crystal's relaxation began in space group I4/mmm with 9 atoms in the primitive cell, and didn't keep that symmetry.", "The magnetic order is undecided, since the lowest states are too close to rank with confidence.", "The gap depends on the order: in r²SCAN and on the same k-points, another state, with a net moment of 2.0 μB per formula unit, has a gap that is 0.06 eV narrower.", "The ground state leaves out spin–orbit coupling, which is strong on Ru, and can change or remove the moments, and with them the order and any gap."]}, "run_times": {"this_property": ["HSE06 single point with band energies (36 atoms, 12 k-points, bands at 6 k-points, spin-polarised): 2.7 min on 32 vCPUs (Intel Xeon)."]}}